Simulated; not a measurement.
{"formula": "Y2PtN2", "space_group": "I4/mmm", "property": "relaxed structure and formation energy", "method": {"name": "r²SCAN", "program": "our DFT code", "known_error": "On compounds other than oxides and halides in our tests, it missed measured formation enthalpies by 0.06 eV per atom and volumes by 1.6% on average. Its competing phases and elements may have used any of our builds. Put on one zero, their energies agreed within 0.13 meV per atom in nine of ten, but about one magnetic run in fifty ended in another state."}, "notes": ["A learned potential took the relaxation's first steps, and DFT finished it. No distortion of lower symmetry was looked for, except any that an order of spins or orbitals brings, so the crystal may be unstable against one.", "The values with spin–orbit coupling rest on a further run, with no atom moved. All the others leave it out. In our tests on six compounds, our DFT code and VASP differed by 0.01 eV per atom on average in the coupling's effect on the formation energy.", "The hull is built from a list of measured and predicted phases of these elements, in the same method. Most of those were relaxed by a learned potential and then loosely by DFT, which in a few left the potential's cell as it was.", "In our tests the cohesive energies of 22 transition metals missed by 0.4 eV per atom on average, and a compound carries its elements' errors in proportion.", "The states at the Fermi level are averaged over about 0.1 eV.", "The formation energy is relative to hcp Y (ferromagnetic in r²SCAN, unlike the real metal; the moments lower that metal by about 40 meV per Y atom), fcc Pt and N₂ molecules.", "Our list of phases has no other structure of this formula, so none was compared."], "caution": "Some of these results are doubtful; see the notes after them.", "values": {"formation_energy_eV_per_atom": -1.624, "energy_above_hull_meV_per_atom": 0, "cohesive_energy_eV_per_atom": 6.32, "band_gap_eV": 0.0, "states_at_fermi_level_per_eV_per_atom": 0.05, "unenhanced_sommerfeld_coefficient_mJ_per_K2_per_mol_of_atoms": 0.12, "density_g_per_cm3": 8.87, "volume_Å3_per_atom": 15.02, "magnetic_order": "none", "formation_energy_with_spin_orbit_eV_per_atom": -1.609, "band_gap_with_spin_orbit_eV": 0.0, "states_at_fermi_level_with_spin_orbit_per_eV_per_atom": 0.07, "dimensions_of_bonding": 3, "is_polar": false, "nearest_neighbours_Å": {"Pt–N": 2.1, "Y–N": 2.29}, "neighbours": {"Y": "5 N (1 at 2.29 and 4 at 2.44 Å), 4 Pt at 3.12 Å and 8 Y at 3.44 Å", "Pt": "2 N at 2.10 Å (180° apart) and 8 Y at 3.12 Å", "N": "1 Pt at 2.10 Å and 5 Y (1 at 2.29 and 4 at 2.44 Å)"}, "shortest_distances_of_other_pairs_Å": {"Pt–Pt": 3.44}, "lowest_mixture_of_other_formulas": [{"formula": "YN", "space_group": "Fm-3m", "share_of_atoms": 0.667, "formation_energy_eV_per_atom": -1.959, "structure_is_from": "the Materials Project"}, {"formula": "YPt3", "space_group": "Pm-3m", "share_of_atoms": 0.267, "formation_energy_eV_per_atom": -1.057, "structure_is_from": "the Materials Project"}, {"formula": "N2", "space_group": "Pa-3", "share_of_atoms": 0.067, "formation_energy_eV_per_atom": -0.016, "structure_is_from": "the Materials Project"}], "energy_above_that_mixture_meV_per_atom": -35}, "structure": {"cell": {"a": 3.44, "c": 12.69}, "sites": [["Y", "4e", 0, 0, 0.3458], ["Pt", "2a", 0, 0, 0], ["N", "4e", 0, 0, 0.1651]], "relaxed_in": "r²SCAN", "before_relaxation": {"source": "a calculated one from the Alexandria database", "space_group": "I4/mmm", "cell": {"a": 3.463, "c": 12.759}, "sites": [["Y", "4e", 0, 0, 0.3455], ["Pt", "2a", 0, 0, 0], ["N", "4e", 0, 0, 0.1648]]}}, "repeats": [{"of": "relaxation and ground state", "report": ["VASP relaxed Y₂PtN₂ again in r²SCAN, from our DFT code's structure but with its own starting spins, with VASP's own PAW files and energies of the elements. Our DFT code's values are in brackets.", "It has space group I4/mmm, with a = 3.442 Å (3.440 Å), c = 12.690 Å (12.690 Å), and no atom shifted by more than 0.001 Å within the cell.", "Formation energy: −1.625 eV per atom (−1.624).", "Volume: 15.04 Å³ per atom (15.02).", "Gap: 0.00 eV (0.00)."], "run_times": {"this_calculation": ["The learned potential PET-OMat, finite-difference Hessian to precondition DFT's relaxation, 2 runs (5 atoms): 8 s each on 4 vCPUs (AMD EPYC)."]}}], "notes_on_the_results": {"notes": ["Through its 5 N, Y shares edges with 8 Y, and corners with 4 Y (Y–N–Y 173°). That count leaves out Pt.", "The relaxed crystal is itself among the listed phases, one from Alexandria.", "No lower state came from starting with parallel spins.", "It has no gap, as the valence and conduction bands overlap, by at least 0.36 eV.", "With spin–orbit coupling it has no gap, as the valence and conduction bands overlap by at least 0.29 eV. Without it there is none, as they overlap by at least 0.36 eV. The two overlaps come from different k-points, so a change in them needn't all be the coupling's.", "Its bands, in r²SCAN, touch or overlap only slightly, and that functional can close a real gap."]}, "run_times": {"relaxation_and_ground_state": ["The learned potential PET-MAD, first guess at the structure, which DFT may not use (5 atoms): 9 s on 4 vCPUs (Intel Xeon).", "Our DFT code, r²SCAN single point, 6 runs (5 atoms): from 5 s (400 k-points, light settings) to 14 s (147 k-points, spin-polarised) on 4 vCPUs (AMD EPYC), summing to 50 s.", "Our DFT code, r²SCAN relaxation, 2 runs (5 atoms): 7 s (243 k-points, 6 steps) and 15 s (1,125 k-points, 4 steps) on 4 vCPUs (AMD EPYC).", "Our DFT code, r²SCAN single point with band energies, 3 runs (5 atoms, 576 k-points): from 9 s (bands at 10 k-points) to 12 s (bands at 257 k-points) on 4 vCPUs (AMD EPYC), summing to 30 s.", "Our DFT code, r²SCAN single point with band energies (5 atoms, 576 k-points, bands at 849 k-points): 9 s on 16 vCPUs (AMD EPYC).", "Our DFT code, r²SCAN single point with density of states (5 atoms, 243 k-points, 1,944-point k-mesh for the density of states): 12 s on 4 vCPUs (AMD EPYC).", "Our DFT code, r²SCAN+SOC single point with density of states (5 atoms, 243 k-points, 1,944-point k-mesh for the density of states): 20 s on 16 vCPUs (AMD EPYC).", "Our DFT code, r²SCAN+SOC single point with band energies (5 atoms, 243 k-points, bands at 10 k-points): 13 s on 4 vCPUs (AMD EPYC).", "Together these used 17 vCPU-minutes."]}}